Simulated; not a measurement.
{"material": "amorphous Hf₃₆La₃₄Zr₃₀ oxide", "family": "amorphous high-κ oxides", "design": {"base": "Zr", "second": "Hf", "second_percent": 36, "third": "La", "third_percent": 34, "fourth": null, "fourth_percent": 0, "nitrogen": 0}, "nominal_atomic_percent": {"Hf": 12.72, "La": 12.01, "O": 64.66, "Zr": 10.6}, "method": "One cell of this glass, which learned potentials quenched from the melt and DFT then relaxed. One cell's values scatter about the glass's. Springs kept the hot anions from pairing. So fast a quench leaves more disorder than a real glass has, and the composition may really crystallise or unmix. VASP then calculated the cells in r²SCAN+rVV10 at one k-point, without spin. A cell counts as relaxed if no force is over 0.15 eV/Å. A learned potential proposes how the ions follow a strain or a field, and directions in which it slides are pinned. That can leave one cell's modulus a fifth too high. The moduli are Voigt's averages, an upper bound. Neighbours are counted within 1.32 times the cation's usual distance to its three nearest anions, and their means are over the cations. The mean bond length averages each kind of bond's median. The formation energy is from the elements' crystals and molecules, whose runs had their own cutoff and k-meshes, with no correction. The electrons' responses are plain r²SCAN's. The spectrum is of independent electrons on a finer mesh, with the empty bands raised by HSE06's shift. Tauc's line is fitted where α is 30,000 to 200,000 per cm, and no gap is given where it ends well below the cells' lowest transitions. The index is at 633 nm, from ε∞ in a finite field, with that spectrum's dispersion.", "check_against_measurements": {"summary": "Against measurements on dense films and bulk glasses of oxides and oxynitrides, this method's mean error, and its root-mean-square error in a change, were: density 1% low and 5% (45 cases); Young's modulus 18% low and 21% (29 cases); index 1% high and 3% (34 cases); dielectric constant κ 3% low and 37% (76 cases); Tauc gap 13% low and 23% (31 cases, and 1 with no value). Over amorphous materials of all sorts, they were 1% high and 2% for 50 bond lengths, and 1% high and 13% for 53 coordination numbers. No formation energy or thermal conductivity was compared.", "properties": {"density": {"bar": "met", "least_change_taken_as_resolved": "12%"}, "Young's modulus": {"bar": "missed, with an error in a change of 21% (23% among films), against a bar of 11% and 64% for predicting no change", "least_change_taken_as_resolved": "26%"}, "refractive index": {"bar": "missed, with an error in a change of 4.1% among films, against a bar of 3.5% and 19% for predicting no change", "least_change_taken_as_resolved": "7%"}, "dielectric constant κ": {"bar": "missed, with an error in a change of 37% (45% among films), against a bar of 15% and 90% for predicting no change", "least_change_taken_as_resolved": "57%"}, "Tauc gap": {"bar": "missed, with an error in a change of 23%, against a bar of 9% and 39% for predicting no change", "least_change_taken_as_resolved": "26%"}, "mean bond length": {"bar": "missed, with an error in a change of 2.7% among films, against a bar of 2% and 22% for predicting no change", "least_change_taken_as_resolved": "4%"}, "mean coordination number": {"bar": "missed, with an error in a change of 13% (15% among films), against a bar of 10% and 69% for predicting no change", "least_change_taken_as_resolved": "17%"}}}, "known_limit": "In the comparison with measurements, five of nine films with much La or Zr had a calculated κ of 1.6 to 1.8 times the measured one, though two of LaLuO₃ had a third too little. So a rise in κ that comes from adding either may not be real.", "atoms_in_the_cell": {"Hf": 13, "La": 12, "O": 66, "Zr": 11}, "density_g_per_cm3": 6.849, "youngs_modulus_gpa": 91.533, "mean_coordination": 6.333, "mean_bond_length_angstrom": 2.232, "formation_energy_ev_per_atom": -3.72, "static_dielectric_constant": 25.257, "refractive_index": 2.069, "tauc_gap_ev": 5.429, "bulk_modulus_gpa": 112.881, "shear_modulus_gpa": 33.532, "electronic_dielectric_constant": 4.15, "hse06_gap_between_levels_at_gamma_ev": 5.075, "failures": [], "structure_from_the_learned_potential": {"cubic_cell_side_angstrom": 11.379, "positions_angstrom": {"Hf": [[1.056, 0.424, 2.23], [5.418, 2.167, 6.954], [7.516, 9.733, 3.636], [1.973, 3.654, 1.741], [0.574, 6.622, 10.553], [10.65, 2.677, 6.999], [8.068, 1.878, 9.58], [10.571, 9.623, 8.028], [8.62, 0.656, 1.397], [8.019, 2.35, 4.014], [1.78, 0.725, 7.884], [1.766, 3.674, 9.336], [0.163, 1.013, 10.609]], "La": [[2.705, 9.759, 10.94], [2.155, 9.597, 5.55], [4.146, 6.214, 0.172], [5.138, 4.41, 4.344], [4.528, 1.829, 10.541], [11.145, 8.189, 2.866], [5.275, 7.427, 6.596], [0.495, 6.534, 7.002], [4.468, 8.693, 2.784], [6.66, 9.603, 10.778], [4.441, 1.075, 3.012], [10.138, 4.071, 0.482]], "O": [[6.229, 2.488, 8.895], [8.564, 4.329, 4.237], [2.871, 5.402, 2.273], [0.111, 4.234, 2.565], [6.85, 1.423, 0.288], [4.67, 8.504, 0.518], [9.529, 9.567, 3.984], [6.216, 2.661, 2.96], [11.237, 7.094, 0.919], [5.477, 4.324, 7.032], [1.7, 2.848, 7.414], [1.32, 5.514, 8.823], [11.056, 7.915, 9.169], [2.553, 10.234, 8.234], [0.319, 3.49, 5.348], [2.501, 0.557, 5.958], [6.035, 9.185, 8.284], [6.89, 7.993, 2.849], [0.476, 6.356, 4.612], [8.362, 5.158, 1.5], [6.132, 0.27, 6.888], [2.848, 4.415, 4.888], [9.6, 6.613, 3.515], [7.088, 9.166, 5.553], [1.996, 2.018, 3.298], [7.863, 10.214, 1.446], [7.837, 11.25, 9.139], [4.505, 6.826, 4.347], [0.201, 8.857, 6.578], [4.879, 6.472, 9.222], [10.388, 0.49, 2.49], [0.167, 11.083, 9.026], [8.775, 8.639, 8.175], [0.707, 10.833, 0.437], [9.613, 1.932, 5.223], [2.087, 1.48, 9.89], [10.146, 5.63, 10.104], [3.658, 2.645, 1.253], [8.106, 0.375, 3.685], [2.94, 10.889, 1.957], [2.174, 8.239, 3.444], [5.611, 10.515, 3.37], [2.56, 7.143, 6.179], [5.98, 5.23, 2.309], [8.786, 2.692, 7.837], [1.402, 4.554, 11.277], [5.615, 4.322, 11.077], [3.95, 1.223, 8.033], [8.646, 2.61, 2.055], [3.731, 3.803, 9.388], [7.665, 7.528, 10.68], [7.558, 5.622, 8.237], [6.958, 2.858, 5.672], [9.557, 1.123, 11.02], [0.718, 2.09, 0.904], [6.947, 5.929, 5.267], [0.088, 0.884, 6.631], [11.209, 2.653, 9.209], [0.677, 10.76, 3.996], [9.918, 4.866, 6.517], [8.179, 3.528, 10.753], [9.441, 10.657, 6.598], [2.339, 7.527, 10.789], [4.309, 9.428, 6.238], [4.311, 2.276, 5.219], [4.638, 10.794, 10.065]], "Zr": [[4.551, 10.58, 7.918], [6.931, 3.701, 1.133], [10.215, 11.35, 4.702], [7.572, 10.183, 7.246], [8.798, 6.894, 9.338], [2.158, 2.543, 5.329], [2.519, 6.349, 4.24], [7.689, 6.187, 3.137], [5.682, 4.751, 9.039], [7.893, 4.571, 6.458], [10.58, 4.823, 4.208]]}}, "structure_relaxed_by_dft": {"cubic_cell_side_angstrom": 11.36, "positions_angstrom": {"Hf": [[1.055, 0.423, 2.224], [5.398, 2.159, 6.944], [7.509, 9.728, 3.62], [1.958, 3.644, 1.743], [0.568, 6.589, 10.525], [10.642, 2.692, 6.985], [8.065, 1.879, 9.541], [10.545, 9.605, 8.01], [8.591, 0.67, 1.392], [8.011, 2.354, 4.011], [1.779, 0.714, 7.877], [1.774, 3.654, 9.325], [0.154, 1.001, 10.589]], "La": [[2.707, 9.746, 10.927], [2.164, 9.57, 5.537], [4.11, 6.188, 0.156], [5.131, 4.405, 4.354], [4.526, 1.823, 10.529], [11.114, 8.184, 2.852], [5.233, 7.372, 6.633], [0.513, 6.539, 6.986], [4.463, 8.688, 2.776], [6.658, 9.56, 10.767], [4.436, 1.092, 3.004], [10.117, 4.034, 0.476]], "O": [[6.216, 2.47, 8.883], [8.533, 4.331, 4.246], [2.868, 5.396, 2.255], [0.105, 4.218, 2.56], [6.819, 1.42, 0.341], [4.661, 8.479, 0.508], [9.52, 9.559, 3.985], [6.208, 2.67, 2.971], [11.22, 7.067, 0.916], [5.466, 4.304, 7.032], [1.689, 2.834, 7.406], [1.308, 5.487, 8.802], [11.014, 7.878, 9.142], [2.55, 10.205, 8.221], [0.328, 3.497, 5.34], [2.505, 0.539, 5.948], [6.027, 9.157, 8.281], [6.875, 7.994, 2.835], [0.478, 6.351, 4.593], [8.349, 5.143, 1.515], [6.126, 0.273, 6.885], [2.834, 4.399, 4.856], [9.577, 6.604, 3.515], [7.089, 9.158, 5.533], [1.988, 2.018, 3.285], [7.89, 10.184, 1.44], [7.832, 11.238, 9.142], [4.49, 6.816, 4.334], [0.206, 8.853, 6.562], [4.885, 6.442, 9.173], [10.371, 0.514, 2.489], [0.162, 11.055, 9.013], [8.754, 8.632, 8.17], [0.691, 10.8, 0.443], [9.605, 1.957, 5.217], [2.08, 1.47, 9.882], [10.131, 5.589, 10.089], [3.649, 2.642, 1.243], [8.1, 0.381, 3.683], [2.946, 10.881, 1.95], [2.166, 8.225, 3.414], [5.613, 10.522, 3.346], [2.573, 7.116, 6.162], [5.961, 5.236, 2.303], [8.769, 2.716, 7.815], [1.397, 4.553, 11.261], [5.586, 4.326, 11.068], [3.928, 1.224, 8.019], [8.637, 2.617, 2.06], [3.732, 3.799, 9.374], [7.68, 7.503, 10.667], [7.551, 5.623, 8.214], [6.943, 2.84, 5.672], [9.535, 1.162, 11.009], [0.717, 2.088, 0.891], [6.917, 5.931, 5.274], [0.097, 0.892, 6.611], [11.183, 2.63, 9.2], [0.683, 10.746, 3.981], [9.915, 4.864, 6.507], [8.12, 3.529, 10.716], [9.424, 10.655, 6.594], [2.32, 7.526, 10.736], [4.314, 9.413, 6.233], [4.295, 2.266, 5.215], [4.643, 10.783, 10.052]], "Zr": [[4.55, 10.562, 7.911], [6.908, 3.709, 1.145], [10.206, 11.342, 4.697], [7.555, 10.155, 7.226], [8.808, 6.875, 9.311], [2.148, 2.531, 5.322], [2.516, 6.335, 4.202], [7.659, 6.186, 3.147], [5.72, 4.723, 9.042], [7.886, 4.557, 6.448], [10.555, 4.822, 4.201]]}}, "run_times": ["melt and quench on the learned potential PET-MAD-S 1.6 (with VASP's single points, to correct its pressure), 6 runs (99 to 102 atoms): 4,950 to 7,962 s each on 4 vCPUs (AMD EPYC, Intel Xeon).", "r²SCAN+rVV10 relaxation in VASP, 6 runs (99 to 102 atoms): 416 to 1,715 s each on 16 vCPUs (AMD EPYC, Intel Xeon).", "r²SCAN response to a field in VASP, 4 runs (99 to 102 atoms): 1,873 to 4,476 s each on 16 vCPUs (AMD EPYC, Intel Xeon).", "r²SCAN response to a field in VASP (again, by damped steps, as the Born charges had missed their sum rule), 2 runs (99 to 102 atoms): 3,258 to 4,797 s each on 16 vCPUs (AMD EPYC, Intel Xeon).", "r²SCAN+rVV10 force constants in VASP, 4 runs (99 to 102 atoms): 886 to 1,109 s each on 16 vCPUs (AMD EPYC, Intel Xeon).", "r²SCAN+rVV10 elastic constants in VASP, 6 runs (99 to 102 atoms): 1,206 to 3,062 s each on 16 vCPUs (AMD EPYC, Intel Xeon).", "HSE06 levels in VASP, 4 runs (99 to 102 atoms): 332 to 457 s each on 16 vCPUs (AMD EPYC, Intel Xeon).", "r²SCAN optical spectrum in VASP, 4 runs (99 to 102 atoms): 869 to 1,798 s each on 16 vCPUs (AMD EPYC, Intel Xeon)."]}